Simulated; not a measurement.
{"formula": "CuAgAu2", "space_group": "P4/mmm", "property": "electric field gradients and quadrupole couplings", "method": {"name": "r²SCAN", "program": "dft", "known_error": "These runs use's own PAW data, which differ from the ground state's."}, "notes": ["The gradients are for atoms at rest. Vzz is the tensor's principal value of largest size. A coupling is the size of eQVzz/h, for the isotope's tabulated quadrupole moment Q (Stone, IAEA, INDC(NDS)-0833, 2021).", "Spin–orbit coupling is left out, which can move the gradients at and beside Au. In our tests it moved some heavy elements' by next to nothing, and Bi's in Bi₂Se₃ by over half."], "caution": "Some of these results are doubtful; see the notes after them.", "values": {"sites": {"Cu": {"Vzz_1e21_V_per_m2": -0.75, "asymmetry": 0.0, "isotope": "63Cu", "quadrupole_coupling_size_MHz": 3.99, "highest_NQR_line_MHz": 1.99}, "Ag": {"Vzz_1e21_V_per_m2": -2.19, "asymmetry": 0.0}, "Au": {"Vzz_1e21_V_per_m2": 5.77, "asymmetry": 0.0, "Vzz_axis": "along c", "isotope": "197Au", "quadrupole_coupling_size_MHz": 76.3, "highest_NQR_line_MHz": 38.2}}}, "structure": {"cell": {"a": 2.892, "c": 7.627}, "sites": [["Cu", "1a", 0, 0, 0], ["Ag", "1b", 0, 0, 0.5], ["Au", "2h", 0.5, 0.5, 0.2261]], "relaxed_in": "r²SCAN", "starting_structure": "a calculated one from the Alexandria database"}, "ground_state": {"method": "r²SCAN", "program": "dft", "energy_above_hull_meV_per_atom": 0, "magnetic_order": "none"}, "notes_on_the_results": {"notes": ["By Löwdin's projections in the DFT code, Au's d orbitals hold 9.78 electrons, and dxy + dx²−y² − (dxz + dyz)/2 − dz² is −0.01, with z along the axis of Vzz. These counts move charge from anions to cations, so they compare only between sites with like neighbours, and to about 0.03 electron. A positive imbalance makes Vzz more positive, but uneven p orbitals, which aren't counted, often outweigh it.", "The gradient at Au is less sure than the known error says. Those of linear gold(I) were 11 to 38% too small, and those of square-planar gold(III) up to 1.9 mm/s off, most of all where the measured one is near zero.", "At Cu and Ag, a coarser mesh of k-points may change the gradient by up to a quarter, or by 0.04 × 10²¹ V/m² where it is small."]}, "run_times": {"this_property": ["r²SCAN single point with electric field gradients (4 atoms, 15,680 k-points): 2.0 min on 4 vCPUs (Intel Xeon).", "r²SCAN single point with electric field gradients on a coarser k-mesh as a check (4 atoms, 6,174 k-points): 55 s on 4 vCPUs (Intel Xeon).", "r²SCAN single point (4 atoms, 3,072 k-points): 26 s on 4 vCPUs (AMD EPYC).", "Together these used 14 vCPU-minutes."]}}